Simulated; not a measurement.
{"formula": "SrAl2As2O7", "space_group": "R32", "property": "spin–orbit splittings at the band edges", "method": {"name": "r²SCAN with spin–orbit coupling", "program": "dft", "known_error": "In our tests on 11 semiconductors with no atom heavier than tellurium, r²SCAN's split-off energies were typically 5% under the measured ones (in Carrier and Wei, arXiv:cond-mat/0403409), while its gaps are usually too narrow, and its spin splittings have had only one test against measurement (Sakano et al., arXiv:1205.3005)."}, "notes": ["The bands, and so the gap, were made self-consistent with spin–orbit coupling, with no atom moved.", "Coordinates of k are in the reciprocal axes of the conventional cell.", "The remaining notes are on the crystal's structure and ground state.", "The gap in r²SCAN is typically 20 to 30% too narrow, by our tests."], "values": {"r²SCAN_gap_without_the_coupling_eV": 4.78, "r²SCAN_gap_with_the_coupling_eV": 4.78, "valence_top_at": "Γ", "conduction_bottom_at": "near k = (0.31, 0.35, 0.84)", "valence_spin_splitting_meV": 0, "valence_spin_splitting_coefficient_α_eV_Å": "under 0.05", "conduction_spin_splitting_meV": 6}, "structure": {"cell": {"a": 5.2, "c": 23.623}, "sites": [["Sr", "3a", 0, 0, 0], ["Al", "6c", 0, 0, 0.4283], ["As", "6c", 0, 0, 0.2284], ["O", "3b", 0, 0, 0.5], ["O", "18f", 0.0123, 0.4052, 0.9334]], "relaxed_in": "r²SCAN", "starting_structure": "a calculated one from the Open Quantum Materials Database"}, "ground_state": {"method": "r²SCAN", "program": "dft", "energy_above_hull_meV_per_atom": 1, "magnetic_order": "none"}, "notes_on_the_results": {"notes": ["Without the coupling, neither edge is a threefold level that lies clear of the other bands, so no split-off energy is given.", "Spins at the valence edge: the band's two branches lie within 1 meV of each other. Near Γ they have no splitting that is linear in k, or one with a coefficient under 0.05 eV Å. The fit gives about 0.009, which is too small to be resolved here.", "Spins at the conduction edge: the band's two branches lie 5.7 meV apart. The edge is a valley away from the k-points at which time reversal makes them meet, so it has no linear coefficient."]}, "run_times": {"this_property": ["r²SCAN+SOC single point with band energies (12 atoms, 49 k-points, with a search for the band edges over many further k-points): 19 s on 16 vCPUs (AMD EPYC)."]}}